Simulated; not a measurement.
{"formula": "CsAgTcBr6", "space_group": "P312", "property": "effective masses", "method": {"name": "r²SCAN+rVV10 without spin–orbit coupling or phonons, as the bare bands' conductivity masses, averaged over each edge's carriers at 300 K", "program": "The DFT code and BoltzTraP2 26.3.1"}, "notes": ["A carrier's mass is the harmonic mean over directions.", "The distance to the next band is the least at one k-point, among the states within 0.1 eV of the edge.", "The masses are averaged over magnetic domains.", "The moments are held in their order, which a real crystal may have lost at 300 K. Another order, even of nearly the same energy, can halve or double a heavy mass.", "Values are capped at 50 mₑ. A heavier mass is only rough, and the interpolation's noise can make it far too light.", "The remaining notes are on the crystal's structure and ground state.", "Without a U, the gap in r²SCAN+rVV10 of a compound with moments on an open d shell can be several times too narrow.", "r²SCAN+rVV10 can choose the wrong magnetic order, or give one to a crystal that really has none."], "caution": "Some of these results are doubtful; see the notes after them.", "values": {"electron_mass_mₑ": 6.6, "electron_masses_by_direction_mₑ": {"in the ab plane": 4.5, "along c": "over 50"}, "electron_density_of_states_mass_mₑ": 9.1, "effective_density_of_conduction_states_at_300_K_per_cm3": 6.9e+20, "distance_to_the_next_conduction_band_of_its_spin_eV": 0.01, "hole_mass_mₑ": 26, "hole_masses_by_direction_mₑ": {"in the ab plane": 20, "along c": "over 50"}, "hole_density_of_states_mass_mₑ": 15, "effective_density_of_valence_states_at_300_K_per_cm3": 1.5e+21, "distance_to_the_next_valence_band_of_its_spin_eV": 0.0}, "structure": {"cell": {"a": 7, "c": 7.876}, "sites": [["Cs", "1a", 0, 0, 0], ["Ag", "1d", "1/3", "2/3", 0.5], ["Tc", "1f", "2/3", "1/3", 0.5], ["Br", "6l", 0.3805, 0.0344, 0.6861]], "relaxed_in": "r²SCAN+rVV10", "starting_structure": "a calculated one from the Alexandria database"}, "ground_state": {"method": "r²SCAN+rVV10", "program": "dft", "energy_above_hull_meV_per_atom": 90, "magnetic_order": "antiferromagnetic"}, "notes_on_the_results": {"notes": ["Electrons: 4.46 mₑ in the ab plane and 130 along c, with a harmonic mean of 6.58. Their density-of-states mass, with all bands and valleys, is 9.15 mₑ. At the edge's own wavevector, the next band of its spin lies 0.09 eV higher. Among the states within 0.1 eV of the edge, that vertical distance falls to about 0.01 eV.", "Holes: 20.2 mₑ in the ab plane and 58 along c, with a harmonic mean of 25.8. Their density-of-states mass, with all bands and valleys, is 15.1 mₑ. At the edge's own wavevector, the next band of its spin lies 0.07 eV lower. Among the states within 0.1 eV of the edge, that vertical distance falls to zero.", "The gap of these bands, 1.25 eV, is well under HSE06's, 2.21, so their edges may be other states than the real ones, or have other shapes.", "The magnetic cell is twice as large as the crystal's primitive cell. That folds the bands, so the next band can be the same one, brought from another wavevector."], "on_the_method": {"known_error": "We have no test on magnets or on bands as narrow as its electrons' and holes', whose masses depend strongly on the functional, and whose real carriers often hop as small polarons."}}, "run_times": {"this_property": ["r²SCAN+rVV10 single point with band energies, 6 runs (18 atoms, 96 k-points, spin-polarised): from 35 s (bands at 1 k-point) to 4.5 min (bands at 320 k-points) on 16 vCPUs (Intel Xeon), summing to 12 min.", "BoltzTraP2, band interpolation and Boltzmann transport (18 atoms, 14 bands, 206 irreducible k-points): 4 s on 4 vCPUs (AMD EPYC).", "Together these used 3.1 vCPU-hours."]}}